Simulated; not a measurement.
{"material": "amorphous SiO₂/largely crystalline HfO₂ with an oxide layer of 75% Ho and 25% Ce", "family": "dipole layers between amorphous silica and largely crystalline hafnia", "design": {"dopant": "Ho", "codopant": "Ce", "share": 25}, "added_cations_1e14_per_cm2": {"Ce": 1.81, "Ho": 5.44}, "method": "Learned potentials made this structure. NEP89 quenched the two films, and PET-MAD relaxed them, and then, with every mass set to 25 u, melted the middle of the stack at 5000 K, held it at 3200 K for 4.5 ps, cooled it to 1400 K in 9 ps and then to 100 K, and relaxed it. r²SCAN in our DFT code at 500 eV (PAW, Γ point, dipole correction) then relaxed it for up to 12 steps, towards 0.12 eV/Å. Atoms tagged 0 stayed where the potentials put them, and those tagged 2 moved as one body. The undoped stacks' and crystalline oxides' values were calculated beforehand in our DFT code, with the same PAW files. A threshold shift is the vacuum step of a blank, which is the same stack with a layer of HfO₂, less this stack's. The learned potential is poor for open 4f shells, so it melted Y in place of Ho, and only the DFT relaxation tells the two apart. There Ho is trivalent, with its 4f electrons held in the core, so their levels are left out of the gap.", "check_against_measurements": "This method missed its check: for six elements, differences between mean shifts were 0.32 V off, where 0.25 was allowed and predicting no change gives 0.44. That supports a large change's direction, and not its size. The other quantities are unchecked. No measured shift was compared for Ce. No measured shift was compared for Ho.", "limits": "There is no silicon channel, gate metal or fixed charge, and the layer was put at the interface by hand. The potentials have no explicit long-range electrostatics. PET-MAD's energies favour large dipoles more than r²SCAN's do, so it probably exaggerates differences between layers. The slab's free faces can set its gap. The melt's height is fixed by an assumed volume for each oxide, which the added thickness mostly repeats.", "note": "This is one small glass. Its step scatters from glass to glass by 0.6 to 1.2 V, depending on the layer, so only the mean of many is a prediction. A state's shares are as our DFT code divides it among the atoms, and another division would give other shares.", "caution": "Some of these results are doubtful; see the notes after them.", "zero_of_the_shifts": "The blank only adds HfO₂ to HfO₂, which should shift nothing, yet its vacuum step lies 0.26 ± 0.05 V from that of the stack with no layer, for an unknown cause. So the zero of these shifts is unsure by about that much, and those from the blank were mostly more negative than the measured ones.", "threshold_shift_of_all_cells_V": {"mean": -0.411, "standard_error": 0.067, "cells": 126, "mean_from_the_stack_with_no_layer": -0.133}, "r2SCAN": {"vacuum_step_hafnia_less_silica_eV": -0.445, "slab_gap_eV": 1.847, "highest_filled_state_shares": {"O": 0.94, "Si": 0.01, "Hf": 0.03, "Ho": 0.02, "Ce": 0.0}, "lowest_empty_state_shares": {"O": 0.04, "Si": 0.0, "Hf": 0.0, "Ho": 0.0, "Ce": 0.95}, "threshold_shift_V": -0.329, "largest_force_left_eV_per_angstrom": 0.115, "dopants": {"Ce": {"effective_coordination_number": 4.94, "oxygen_bond_angstrom": 2.252, "share_of_its_oxygens_on_Si": 0.42, "share_of_its_oxygens_on_Hf": 0.67}, "Ho": {"effective_coordination_number": 4.9, "oxygen_bond_angstrom": 2.205, "share_of_its_oxygens_on_Si": 0.56, "share_of_its_oxygens_on_Hf": 0.44}}, "Si_O_Si_bridges": 39, "oxygens_on_one_Si": 18, "O_O_bonds": 0}, "structure_from_the_learned_potentials": {"cell_angstrom": [10.5, 10.5, 29.0], "elements": "O O O O O O Si O O O O Si O Si O O O O O O Si Si O O O Si O O Si Si O O Si O O O Si Si O O O Si O Si O Si O O O O O Si Si Si O O Si Si O Si O Si O Si O O O Si O O O Si O O O Hf O O O Hf Hf Hf O O O Hf Hf O O O O O O O O O O O Hf O O Hf O Hf O Hf O O Hf Hf O O Hf O O Hf Hf Hf O O O O O Hf Hf Hf O O O O O O Hf O O O Hf Hf O O Hf Hf O O O Ho Ce Ce Ho O O O O O O Ho Ho Ho O O O Ho O O O", "tags": "100011010110110101000100011010111101001101001011100110001101101100100010121122221211212212122221111112212112212121122112222121111212211211122212111111111111111111111", "positions_angstrom": [[2.559, 4.212, 18.39], [0.661, 9.747, 8.038], [6.392, 0.08, 5.773], [7.056, 6.276, 7.663], [6.915, 9.495, 13.722], [6.692, 4.598, 9.697], [3.548, 4.322, 8.285], [5.311, 3.568, 11.882], [1.014, 5.761, 5.415], [2.662, 8.134, 8.94], [7.72, 9.81, 16.37], [2.032, 4.522, 5.714], [6.58, 7.376, 10.224], [7.03, 8.946, 9.706], [0.21, 8.219, 5.92], [8.464, 2.09, 9.282], [8.786, 9.761, 6.763], [3.512, 5.53, 9.372], [6.623, 9.384, 8.187], [3.448, 2.837, 8.932], [7.683, 5.137, 8.594], [2.692, 6.863, 9.946], [4.848, 4.446, 7.316], [6.923, 8.059, 5.838], [3.56, 4.6, 5.062], [0.046, 5.7, 9.282], [8.506, 3.7, 11.845], [0.083, 6.417, 7.826], [1.885, 9.592, 9.137], [8.781, 2.547, 7.787], [8.923, 10.366, 12.194], [6.991, 5.019, 13.557], [3.018, 0.254, 15.196], [3.407, 7.101, 11.352], [0.452, 0.403, 5.66], [1.486, 0.887, 15.298], [10.4, 6.648, 6.216], [6.131, 1.59, 6.34], [0.033, 4.172, 9.808], [0.742, 8.909, 13.451], [1.228, 3.154, 5.265], [10.188, 3.733, 11.416], [7.602, 1.926, 6.9], [0.953, 1.858, 6.226], [1.111, 6.487, 10.168], [5.069, 4.354, 5.709], [8.863, 6.004, 9.574], [6.596, 9.904, 10.905], [0.418, 2.392, 11.773], [2.431, 1.623, 6.836], [10.278, 2.245, 7.28], [0.428, 5.137, 14.842], [7.357, 10.327, 12.392], [3.51, 1.493, 8.028], [5.62, 2.829, 5.389], [5.017, 1.381, 7.494], [7.51, 8.793, 15.113], [8.602, 5.04, 12.996], [8.871, 6.285, 5.73], [8.176, 7.108, 10.648], [1.361, 9.776, 10.619], [7.275, 6.494, 6.071], [8.217, 6.522, 12.107], [0.035, 8.202, 14.708], [2.263, 4.556, 7.326], [8.531, 4.134, 7.656], [8.633, 8.53, 9.992], [10.399, 9.663, 6.592], [6.222, 5.468, 5.316], [3.064, 0.186, 8.837], [3.281, 9.721, 13.992], [7.186, 9.444, 6.652], [5.634, 10.043, 18.442], [4.017, 10.325, 23.926], [9.558, 9.583, 18.589], [9.148, 8.022, 19.799], [9.253, 2.678, 21.924], [7.513, 7.884, 23.88], [7.519, 10.327, 23.928], [5.764, 3.926, 23.508], [6.006, 2.689, 19.765], [7.516, 1.267, 22.403], [7.546, 2.243, 14.982], [7.636, 1.368, 20.199], [4.014, 2.632, 23.875], [7.648, 0.079, 18.261], [4.019, 6.512, 22.402], [9.266, 0.148, 22.114], [0.477, 8.822, 16.127], [4.013, 5.075, 23.934], [9.312, 6.698, 18.306], [2.259, 2.672, 21.923], [0.519, 5.072, 23.938], [9.261, 7.926, 21.922], [5.768, 0.149, 22.111], [6.588, 2.025, 17.878], [6.856, 4.68, 16.532], [7.488, 6.828, 20.322], [2.085, 2.741, 19.733], [3.933, 9.256, 20.073], [7.607, 3.897, 20.048], [5.769, 9.177, 23.5], [5.762, 2.675, 21.92], [3.969, 5.747, 18.39], [7.514, 5.076, 23.938], [9.287, 2.766, 19.684], [0.707, 4.905, 16.445], [0.509, 2.63, 23.878], [9.263, 3.926, 23.512], [5.729, 8.314, 19.794], [5.768, 5.396, 22.118], [4.028, 1.71, 20.069], [7.516, 6.515, 22.408], [3.931, 6.725, 20.28], [4.538, 4.052, 14.743], [2.27, 9.174, 23.501], [0.52, 6.509, 22.405], [3.683, 0.113, 18.544], [9.19, 4.098, 18.025], [2.275, 7.921, 21.916], [7.509, 2.633, 23.881], [4.023, 7.882, 23.874], [9.267, 5.399, 22.126], [2.277, 7.994, 19.859], [4.016, 1.263, 22.4], [0.431, 5.461, 18.358], [2.113, 6.766, 18.296], [7.501, 9.252, 19.85], [0.483, 1.558, 20.236], [0.524, 7.88, 23.872], [0.479, 7.017, 20.292], [2.268, 5.394, 22.115], [9.267, 9.178, 23.506], [2.281, 1.645, 18.047], [0.811, 6.719, 14.544], [0.517, 10.321, 23.931], [7.914, 2.983, 16.664], [5.693, 5.808, 15.186], [5.261, 4.344, 19.012], [2.264, 0.146, 22.112], [0.515, 1.262, 22.405], [2.265, 3.925, 23.508], [5.643, 7.021, 18.302], [5.769, 7.924, 21.916], [3.266, 10.064, 16.663], [5.711, 2.477, 13.897], [2.897, 3.566, 15.869], [0.577, 0.074, 17.278], [7.366, 5.517, 18.55], [10.273, 5.102, 12.304], [6.68, 1.278, 12.411], [4.612, 6.553, 13.625], [9.338, 4.86, 14.521], [1.623, 4.192, 14.283], [4.016, 5.699, 16.426], [2.787, 7.754, 13.383], [0.465, 0.268, 12.271], [5.393, 5.648, 11.805], [1.819, 9.665, 18.887], [9.163, 1.568, 17.847], [6.564, 7.556, 15.508], [6.888, 2.595, 10.701], [3.972, 1.586, 15.069], [8.938, 8.123, 14.642], [0.454, 4.079, 19.858]]}, "structure_after_r2SCAN": {"cell_angstrom": [10.5, 10.5, 29.0], "elements": "O O O O O O Si O O O O Si O Si O O O O O O Si Si O O O Si O O Si Si O O Si O O O Si Si O O O Si O Si O Si O O O O O Si Si Si O O Si Si O Si O Si O Si O O O Si O O O Si O O O Hf O O O Hf Hf Hf O O O Hf Hf O O O O O O O O O O O Hf O O Hf O Hf O Hf O O Hf Hf O O Hf O O Hf Hf Hf O O O O O Hf Hf Hf O O O O O O Hf O O O Hf Hf O O Hf Hf O O O Ho Ce Ce Ho O O O O O O Ho Ho Ho O O O Ho O O O", "tags": "100011010110110101000100011010111101001101001011100110001101101100100010121122221211212212122221111112212112212121122112222121111212211211122212111111111111111111111", "positions_angstrom": [[2.633, 4.519, 18.172], [0.661, 9.747, 8.038], [6.392, 0.08, 5.773], [7.056, 6.276, 7.663], [6.964, 9.557, 13.614], [6.669, 4.633, 9.682], [3.548, 4.322, 8.285], [5.323, 3.633, 11.792], [1.014, 5.761, 5.415], [2.654, 8.123, 8.839], [7.825, 10.027, 16.179], [2.032, 4.522, 5.714], [6.638, 7.397, 10.258], [7.048, 8.969, 9.694], [0.21, 8.219, 5.92], [8.477, 2.094, 9.28], [8.786, 9.761, 6.763], [3.525, 5.537, 9.362], [6.623, 9.384, 8.187], [3.448, 2.837, 8.932], [7.683, 5.137, 8.594], [2.691, 6.887, 9.883], [4.848, 4.446, 7.316], [6.923, 8.059, 5.838], [3.56, 4.6, 5.062], [0.054, 5.711, 9.271], [8.537, 3.795, 11.744], [0.083, 6.417, 7.826], [1.897, 9.576, 9.104], [8.781, 2.547, 7.787], [8.923, 10.487, 12.068], [7.027, 5.174, 13.348], [3.15, 0.499, 14.994], [3.446, 7.182, 11.249], [0.452, 0.403, 5.66], [1.615, 1.125, 15.052], [10.4, 6.648, 6.216], [6.131, 1.59, 6.34], [0.057, 4.175, 9.731], [0.893, 9.115, 13.379], [1.228, 3.154, 5.265], [10.213, 3.76, 11.34], [7.602, 1.926, 6.9], [0.953, 1.858, 6.226], [1.122, 6.506, 10.144], [5.069, 4.354, 5.709], [8.868, 6.012, 9.567], [6.596, 9.951, 10.855], [0.436, 2.42, 11.677], [2.431, 1.623, 6.836], [10.278, 2.245, 7.28], [0.501, 5.312, 14.641], [7.361, 10.421, 12.31], [3.51, 1.493, 8.028], [5.62, 2.829, 5.389], [5.017, 1.381, 7.494], [7.634, 8.936, 14.992], [8.665, 5.16, 12.886], [8.871, 6.285, 5.73], [8.257, 7.175, 10.624], [1.397, 9.721, 10.596], [7.275, 6.494, 6.071], [8.481, 6.699, 12.096], [0.17, 8.368, 14.602], [2.263, 4.556, 7.326], [8.531, 4.134, 7.656], [8.658, 8.58, 9.907], [10.399, 9.663, 6.592], [6.222, 5.468, 5.316], [3.064, 0.186, 8.837], [3.456, 9.991, 13.778], [7.186, 9.444, 6.652], [5.716, 10.353, 18.189], [4.087, 10.644, 23.641], [9.648, 9.9, 18.363], [9.218, 8.313, 19.523], [9.324, 2.997, 21.64], [7.584, 8.203, 23.596], [7.589, 10.646, 23.644], [5.835, 4.244, 23.224], [6.084, 2.996, 19.48], [7.586, 1.586, 22.119], [7.721, 2.48, 14.729], [7.718, 1.68, 19.922], [4.085, 2.951, 23.591], [7.73, 0.381, 18.03], [4.09, 6.831, 22.118], [9.336, 0.467, 21.83], [0.625, 8.979, 16.013], [4.084, 5.394, 23.649], [9.374, 6.997, 18.024], [2.33, 2.99, 21.638], [0.59, 5.39, 23.654], [9.332, 8.244, 21.638], [5.838, 0.468, 21.826], [6.692, 2.32, 17.606], [6.91, 4.887, 16.298], [7.555, 7.129, 20.029], [2.155, 3.035, 19.468], [4.014, 9.541, 19.799], [7.672, 4.214, 19.764], [5.839, 9.496, 23.216], [5.832, 2.994, 21.636], [4.045, 6.049, 18.134], [7.585, 5.395, 23.653], [9.364, 3.083, 19.425], [0.83, 5.134, 16.237], [0.58, 2.948, 23.594], [9.334, 4.245, 23.228], [5.812, 8.602, 19.518], [5.838, 5.715, 21.834], [4.099, 2.012, 19.793], [7.586, 6.834, 22.124], [3.999, 7.024, 20.003], [4.574, 4.294, 14.491], [2.34, 9.493, 23.216], [0.59, 6.828, 22.121], [3.772, 0.408, 18.307], [9.276, 4.413, 17.769], [2.346, 8.24, 21.632], [7.579, 2.952, 23.596], [4.093, 8.201, 23.589], [9.338, 5.718, 21.841], [2.348, 8.299, 19.581], [4.086, 1.582, 22.116], [0.509, 5.771, 18.13], [2.196, 7.076, 18.015], [7.578, 9.552, 19.587], [0.552, 1.865, 19.946], [0.595, 8.199, 23.588], [0.55, 7.298, 19.996], [2.338, 5.712, 21.831], [9.337, 9.497, 23.221], [2.369, 1.952, 17.757], [0.905, 6.883, 14.322], [0.588, 10.64, 23.647], [8.058, 3.259, 16.4], [5.754, 6.022, 14.991], [5.332, 4.629, 18.715], [2.334, 0.464, 21.828], [0.585, 1.58, 22.121], [2.336, 4.244, 23.224], [5.718, 7.3, 18.037], [5.839, 8.243, 21.632], [3.345, 10.275, 16.45], [5.811, 2.699, 13.787], [2.967, 3.775, 15.675], [0.664, 0.354, 17.04], [7.443, 5.807, 18.266], [10.355, 5.116, 12.225], [6.648, 1.349, 12.35], [4.734, 6.823, 13.437], [9.382, 5.04, 14.422], [1.647, 4.31, 14.088], [4.071, 5.946, 16.171], [2.937, 8.033, 13.216], [0.464, 0.335, 12.138], [5.338, 5.708, 11.672], [1.891, 9.996, 18.664], [9.269, 1.865, 17.576], [6.736, 7.684, 15.421], [6.915, 2.655, 10.674], [4.128, 1.819, 14.972], [9.076, 8.316, 14.513], [0.526, 4.389, 19.614]]}, "notes_on_the_results": {"known_limit": "Where our DFT code holds a lanthanide's 4f shell in the core, it uses pslibrary's PAW files with an added f projector. That projector was set by agreement with VASP, so a repeat in VASP isn't wholly independent. "}, "run_times": ["melt and quench of 2 cells with the learned potential PET-MAD, 64 runs (165 atoms): 2,097 to 5,542 s each on 4 vCPUs (AMD EPYC, Intel Xeon).", "r²SCAN relaxation in our DFT code, 128 runs (165 atoms): 341 to 6,477 s each on 16 vCPUs (AMD EPYC, Intel Xeon).", "HSE06 single point in our DFT code, 4 runs (165 atoms): 601 to 777 s each on 16 vCPUs (AMD EPYC)."]}